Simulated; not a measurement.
{"formula": "Sr2Cu2CoAlO7", "space_group": "Ima2", "property": "Bader charges", "method": {"name": "r²SCAN+U (U = 3 eV on Cu and 2.3 eV on Co), with Bader's analysis of the density", "program": "our DFT code", "known_error": "In our tests on over 100 crystals, our DFT code's and VASP's mean charges of an element differed by 0.01 e in the median, and by about 0.3 e at most, in perchlorates, where our DFT code's match a calculation with all the electrons."}, "notes": ["Sites are numbered by element in the order of the structure's list, and are given only where an element's atoms differ by 0.05 e or more.", "A Bader charge is not an oxidation state: in a salt it's usually smaller, and in an alloy it also counts how the atoms share the space.", "Our own script averages the atoms' charges, and gives any maximum of the density on a bond between two like atoms of a non-metal or metalloid to those atoms.", "The remaining notes are on the crystal's structure and ground state.", "In our tests on ten oxides and oxychlorides of divalent Cu, the gap in r²SCAN with a U missed measured ones by 0.4 eV on average, and was from 1.0 too narrow to 0.4 too wide.", "r²SCAN+U can choose the wrong magnetic order, or give one to a crystal that really has none.", "Where Cu is beyond divalent, the gap and the moments can be false: r²SCAN with a U gave both to LaCuO₃, whose films are paramagnetic metals (Wang et al., arXiv:2504.07369, 2025)."], "values": {"mean_charges_e": {"Sr": 1.61, "Cu": 1.11, "Co": 1.55, "Al": 2.56, "O": -1.37}, "charges_of_unlike_sites_e": {"O1": -1.28, "O2": -1.4, "O3": -1.4, "O4": -1.33}, "mean_basin_volumes_Å3": {"Sr": 16.3, "Cu": 9.6, "Co": 10.7, "Al": 3.6, "O": 13.4}}, "structure": {"cell": {"a": 22.619, "b": 5.338, "c": 5.288}, "sites": [["Sr", "8c", 0.1497, 0.0099, 0], ["Cu", "8c", 0.0604, 0.5006, 0.007], ["Co", "4b", 0.25, 0.561, 0.9644], ["Al", "4a", 0, 0, 0.0065], ["O", "4b", 0.25, 0.6083, 0.6057], ["O", "8c", 0.0542, 0.1781, 0.1853], ["O", "8c", 0.0549, 0.6772, 0.3303], ["O", "8c", 0.1724, 0.025, 0.515]], "relaxed_in": "r²SCAN+U (U = 3 eV on Cu and 2.3 eV on Co)", "starting_structure": "a calculated one from the Materials Project"}, "ground_state": {"method": "r²SCAN+U", "program": "our DFT code", "energy_above_hull_meV_per_atom": 81, "magnetic_order": "antiferromagnetic"}, "run_times": {"this_property": ["Our DFT code, r²SCAN+U single point with Bader charges (26 atoms, 147 k-points, spin-polarised): 2.0 min on 16 vCPUs (AMD EPYC)."]}}